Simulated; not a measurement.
{"formula": "C5H9N9", "space_group": "P2_1/m", "property": "electric field gradients and quadrupole couplings", "method": {"name": "r²SCAN+rVV10", "program": "dft", "known_error": "In our tests on 74 crystals, 83 quadrupole couplings of various elements lay typically 10% from the measured ones, and within 25% four times in five, though small ones can be far off."}, "notes": ["The gradients are for atoms at rest. Vzz is the tensor's principal value of largest size. A coupling is the size of eQVzz/h, for the isotope's tabulated quadrupole moment Q (Stone, IAEA, INDC(NDS)-0833, 2021). A site's number counts its element's sites in the structure's order.", "Our tests had no ²H, and no ¹⁴N in a molecule. Where water or a CH₃, NH₃ or NH₄ group turns, a measured coupling is an average, and can be far smaller.", "The remaining notes are on the crystal's structure and ground state.", "In a crystal of molecules, the gap in r²SCAN+rVV10 was typically 35 to 45% narrower than by G₀W₀ in our tests."], "caution": "Some of these results are doubtful; see the notes after them.", "values": {"sites": {"C1": {"Vzz_1e21_V_per_m2": 4.12, "asymmetry": 0.04}, "C2": {"Vzz_1e21_V_per_m2": 4.2, "asymmetry": 0.13}, "C3": {"Vzz_1e21_V_per_m2": 0.63, "asymmetry": 0.86}, "H1": {"Vzz_1e21_V_per_m2": 2.65, "asymmetry": 0.09, "isotope": "2H", "quadrupole_coupling_size_MHz": 0.183, "highest_NQR_line_MHz": 0.141}, "H2": {"Vzz_1e21_V_per_m2": 2.8, "asymmetry": 0.07, "isotope": "2H", "quadrupole_coupling_size_MHz": 0.193, "highest_NQR_line_MHz": 0.148}, "H3": {"Vzz_1e21_V_per_m2": 2.68, "asymmetry": 0.1, "isotope": "2H", "quadrupole_coupling_size_MHz": 0.185, "highest_NQR_line_MHz": 0.144}, "H4": {"Vzz_1e21_V_per_m2": 2.67, "asymmetry": 0.07, "isotope": "2H", "quadrupole_coupling_size_MHz": 0.185, "highest_NQR_line_MHz": 0.142}, "H5": {"Vzz_1e21_V_per_m2": 2.74, "asymmetry": 0.1, "isotope": "2H", "quadrupole_coupling_size_MHz": 0.189, "highest_NQR_line_MHz": 0.147}, "N1": {"Vzz_1e21_V_per_m2": -10.6, "asymmetry": 0.15, "Vzz_axis": "at 85° to its shortest bond (to C)", "isotope": "14N", "quadrupole_coupling_size_MHz": 5.26, "highest_NQR_line_MHz": 4.14}, "N2": {"Vzz_1e21_V_per_m2": -5.85, "asymmetry": 0.74, "Vzz_axis": "at 90° to its shortest bond (to N)", "isotope": "14N", "quadrupole_coupling_size_MHz": 2.89, "highest_NQR_line_MHz": 2.7}, "N3": {"Vzz_1e21_V_per_m2": -7.97, "asymmetry": 0.96, "Vzz_axis": "at 35° to its shortest bond (to C)", "isotope": "14N", "quadrupole_coupling_size_MHz": 3.94, "highest_NQR_line_MHz": 3.9}, "N4": {"Vzz_1e21_V_per_m2": -8.77, "asymmetry": 0.62, "Vzz_axis": "at 48° to its shortest bond (to N)", "isotope": "14N", "quadrupole_coupling_size_MHz": 4.34, "highest_NQR_line_MHz": 3.92}, "N5": {"Vzz_1e21_V_per_m2": -8.21, "asymmetry": 0.62, "Vzz_axis": "at 63° to its shortest bond (to N)", "isotope": "14N", "quadrupole_coupling_size_MHz": 4.06, "highest_NQR_line_MHz": 3.67}}}, "structure": {"cell": {"a": 3.652, "b": 19.088, "c": 5.655, "beta": 94.18}, "sites": [["C", "2e", 0.1472, 0.25, 0.0671], ["C", "4f", 0.1071, 0.5676, 0.2156], ["C", "4f", 0.5246, 0.6869, 0.6107], ["H", "2e", 0.3337, 0.25, 0.9248], ["H", "4f", -0.0249, 0.2036, 0.0518], ["H", "4f", -0.0141, 0.5209, 0.2878], ["H", "4f", 0.1006, 0.1007, 0.8754], ["H", "4f", 0.3078, 0.5532, 0.0904], ["N", "2e", 0.3476, 0.25, 0.3019], ["N", "4f", 0.2865, 0.6068, 0.4104], ["N", "4f", 0.3497, 0.6754, 0.3987], ["N", "4f", 0.4125, 0.5775, 0.6098], ["N", "4f", 0.4345, 0.1276, 0.258]], "relaxed_in": "r²SCAN+rVV10", "starting_structure": "a measured one from the Crystallography Open Database"}, "ground_state": {"method": "r²SCAN+rVV10", "program": "dft", "energy_above_hull_meV_per_atom": 295, "magnetic_order": "none"}, "notes_on_the_results": {"notes": ["By Löwdin's projections, N1's p orbital along the axis of Vzz holds 1.62 electrons, and the two across it 1.17 each on average; N4's p orbital along the axis of Vzz holds 1.47 electrons, and the two across it 1.06 each on average; N5's p orbital along the axis of Vzz holds 1.53 electrons, and the two across it 1.13 each on average. These counts move charge from anions to cations, so they compare only between sites with like neighbours, and to about 0.03 electron. In our tests such counts followed large changes of a gradient, but not always those of about 10%.", "Where the asymmetry is near 1, Vzz's sign and axis say little.", "The remaining notes are on the crystal's structure and ground state.", "Its volume ends 8% smaller than in the measured structure from which it began. The calculation leaves out thermal and zero-point expansion."]}, "run_times": {"this_property": ["r²SCAN+rVV10 single point with electric field gradients (46 atoms, 120 k-points): 17 s on 16 vCPUs (AMD EPYC).", "r²SCAN+rVV10 single point (46 atoms, 120 k-points): 20 s on 16 vCPUs (AMD EPYC).", "Together these used 9.9 vCPU-minutes."]}}